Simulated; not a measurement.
{"formula": "Zr2Cu", "space_group": "I4/mmm", "property": "Bader charges", "method": {"name": "r²SCAN, with Bader's analysis of the density", "program": "our DFT code", "known_error": "In our tests on over 100 crystals, our DFT code's and VASP's mean charges of an element differed by 0.01 e in the median, and by about 0.3 e at most, in perchlorates, where our DFT code's match a calculation with all the electrons."}, "notes": ["A Bader charge is not an oxidation state: in a salt it's usually smaller, and in an alloy it also counts how the atoms share the space.", "Our own script averages the atoms' charges, and gives any maximum of the density on a bond between two like atoms of a non-metal or metalloid to those atoms.", "Electrons between the atoms, as in an electride, count as an atom's unless the density has a maximum there."], "caution": "Some of these results are doubtful; see the notes after them.", "values": {"mean_charges_e": {"Zr": null, "Cu": -1.25}, "mean_basin_volumes_Å3": {"Zr": 18.5, "Cu": 19.8}, "electrons_outside_the_atoms_per_formula_unit": null}, "structure": {"cell": {"a": 3.218, "c": 11.192}, "sites": [["Zr", "4e", 0, 0, 0.3463], ["Cu", "2a", 0, 0, 0]], "relaxed_in": "r²SCAN", "starting_structure": "a measured one from the Crystallography Open Database"}, "ground_state": {"method": "r²SCAN", "program": "our DFT code", "energy_above_hull_meV_per_atom": 0, "magnetic_order": "none"}, "notes_on_the_results": {"notes": ["The density has maxima away from the nuclei, whose 0.24 electrons per formula unit belong to no atom.", "Some are so faint that a small change of the density could remove them. Zr has +0.75 e with them and about +0.63 without, so its charge is not settled.", "The basins leave out 2% of the cell, where the density is under 0.001 electrons per bohr³ or belongs to no atom.", "The remaining notes are on the crystal's structure and ground state.", "Learned potentials relaxed some other structures of this formula and put them higher, and DFT didn't calculate them, so one may still be lower."]}, "run_times": {"this_property": ["Our DFT code, r²SCAN single point with Bader charges (3 atoms, 3,888 k-points): 27 s on 4 vCPUs (Intel Xeon)."]}}